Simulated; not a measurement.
{"formula": "Mg2ScNbO6", "space_group": "R3", "property": "surface energy and band edges", "of": {"face": "(0 1 -1 2)", "terminations": ["O, with O at 0.12 Å and 2 Mg at 0.43 Å beneath it as cut", "2 O, with ScNb at 0.33 Å beneath it as cut"]}, "method": {"name": "r²SCAN on a slab", "program": "dft"}, "notes": ["The cut breaks 6.9 Mg–O (2.02 to 2.08 Å), 3.5 Nb–O (1.92 Å) and 3.5 Sc–O (2.02 Å) bonds per nm², for the two new faces together.", "The slab's two sides differ, so its energy and stress are their means, and any pair of numbers is in the order of the terminations.", "The slab is bare and stoichiometric. A learned potential (PET-OMat) chose its cut.", "The remaining notes are on the crystal's structure and ground state.", "In a wide-gap oxide of Ti, V, Nb, Ta, Mo or W, the gap in r²SCAN is typically 0 to 15% below the measured edge of absorption, by our tests."], "caution": "Some of these results are doubtful; see the notes after them.", "values": {"mean_surface_energy_J_per_m2": null, "ionisation_energy_eV": null, "electron_affinity_eV": null}, "structure": {"cell": {"a": 5.201, "c": 14.048}, "sites": [["Mg", "3a", 0, 0, 0], ["Mg", "3a", 0, 0, 0.4969], ["Sc", "3a", 0, 0, 0.7118], ["Nb", "3a", 0, 0, 0.2074], ["O", "9b", 0.0324, 0.3447, 0.2696], ["O", "9b", 0.0401, 0.6702, 0.7735]], "relaxed_in": "r²SCAN", "starting_structure": "a calculated one from the Alexandria database", "slab": {"atoms": 50, "thickness_A": 19.0, "surface_cell": {"a": 5.2, "b": 5.56, "gamma": 90.0}}}, "ground_state": {"method": "r²SCAN", "program": "dft", "energy_above_hull_meV_per_atom": 21, "magnetic_order": "none"}, "notes_on_the_results": {"notes": ["Those differ slightly, which adds to the error of any difference between the runs, and can by itself fail a check.", "As cut, the slab has an electric field inside, from a polar cut or from charge that passes between its sides, and it wasn't relaxed. Another termination of this face needn't have one. Such a field tilts a slab's levels, and makes its energy depend on its thickness. So its figures are unreliable, and none is given as a value."], "on_the_method": {"known_error": "None applies, since it gives no value."}}, "run_times": {"this_property": ["The learned potential PET-OMat, first guess at the structure, which DFT may not use (10 atoms): 13 s on 4 vCPUs (AMD EPYC).", "The learned potential PET-OMat, screening and relaxations of candidate slabs, 6 runs (at most 128 atoms): from 1.9 min (1 face) to 8.2 min (14 faces) on 16 vCPUs (AMD EPYC), summing to 21 min.", "r²SCAN single point, 17 runs: from 19 s (40 atoms, 12 k-points, cell with vacuum) to 6.3 min (100 atoms, 64 k-points, cell with vacuum) on 16 vCPUs (AMD EPYC), summing to 23 min.", "r²SCAN single point, 8 runs: from 11 s (10 atoms, 96 k-points) to 33 s (40 atoms, 6 k-points, cell with vacuum) on 4 vCPUs (AMD EPYC), summing to 2.1 min.", "r²SCAN single point, 2 runs (50 atoms, cell with vacuum): 39 s (16 k-points) and 2.1 min (121 k-points) on 16 vCPUs (AMD EPYC).", "r²SCAN relaxation in a fixed cell, 2 runs (9 k-points, cell with vacuum): 30 s (40 atoms, 7 steps) and 46 s (60 atoms, 8 steps) on 16 vCPUs (AMD EPYC).", "r²SCAN single point with band energies (60 atoms, 12 k-points, bands at 29 k-points, cell with vacuum): 66 s on 16 vCPUs (AMD EPYC).", "r²SCAN single point with band energies (10 atoms, 4×4×4 k-mesh, bands at 1 k-point): 7 s on 4 vCPUs (AMD EPYC).", "HSE06 single point with band energies (10 atoms, 4×4×4 k-mesh, bands at 5 k-points): 16 s on 16 vCPUs (AMD EPYC).", "HSE06 single point (40 atoms, 6 k-points, cell with vacuum): 47 s on 16 vCPUs (AMD EPYC).", "Together these used 14 vCPU-hours.", "These runs were for 7 cuts of its faces together."]}}